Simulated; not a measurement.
{"formula": "Sr3AuSi2", "space_group": "Pnma", "property": "relaxed structure and formation energy", "method": {"name": "r²SCAN", "program": "our DFT code", "known_error": "On alloys and other crystals with few anions or none in our tests, it missed measured formation enthalpies by 0.05 eV per atom and volumes by 1.5% on average. Its competing phases and elements may have used any of our builds. Put on one zero, their energies agreed within 0.13 meV per atom in nine of ten, but about one magnetic run in fifty ended in another state."}, "notes": ["A learned potential took the relaxation's first steps, and DFT finished it. No distortion of lower symmetry was looked for, except any that an order of spins or orbitals brings, so the crystal may be unstable against one.", "The values with spin–orbit coupling rest on a further run, with no atom moved. All the others leave it out. In our tests on six compounds, our DFT code and VASP differed by 0.01 eV per atom on average in the coupling's effect on the formation energy.", "The hull is built from a list of measured and predicted phases of these elements, in the same method. Most of those were relaxed by a learned potential and then loosely by DFT, which in a few left the potential's cell as it was.", "In our tests the cohesive energies of 22 transition metals missed by 0.4 eV per atom on average, and a compound carries its elements' errors in proportion.", "The states at the Fermi level are averaged over about 0.1 eV.", "A label such as Sr1 counts that element's sites, in the structure's order.", "The formation energy is relative to fcc Sr (ferromagnetic in r²SCAN, unlike the real metal; the moments lower that metal by about 8 meV per Sr atom), fcc Au and diamond Si.", "Our list of phases has no other structure of this formula, so none was compared."], "values": {"formation_energy_eV_per_atom": -0.541, "energy_above_hull_meV_per_atom": 98, "cohesive_energy_eV_per_atom": 3.57, "band_gap_eV": 0.0, "states_at_fermi_level_per_eV_per_atom": 0.51, "unenhanced_sommerfeld_coefficient_mJ_per_K2_per_mol_of_atoms": 1.2, "density_g_per_cm3": 4.82, "volume_Å3_per_atom": 29.64, "magnetic_order": "none", "formation_energy_with_spin_orbit_eV_per_atom": -0.552, "band_gap_with_spin_orbit_eV": 0.0, "states_at_fermi_level_with_spin_orbit_per_eV_per_atom": 0.5, "dimensions_of_bonding": 3, "is_polar": false, "nearest_neighbours_Å": {"Au–Si": 2.58, "Sr–Au": 3.17}, "neighbours": {"Sr1": "1 Au at 3.26 Å, 5 Si (2 at 3.32, 2 at 3.34 and 1 at 3.55 Å) and 5 Sr (2 at 4.06, 1 at 4.12 and 2 at 4.14 Å)", "Sr2": "2 Au at 3.17 Å, 4 Si (2 at 3.18, 1 at 3.31 and 1 at 3.32 Å) and 5 Sr (1 at 3.94, 2 at 4.03 and 2 at 4.06 Å)", "Sr3": "3 Au (1 at 3.26 and 2 at 3.27 Å), 5 Si (1 at 3.26, 2 at 3.31 and 2 at 3.38 Å) and 6 Sr (3 at 3.94, 2 at 4.03 and 1 at 4.12 Å)", "Au": "3 Si (1 at 2.58 and 2 at 2.60 Å) and 6 Sr (2 at 3.17, 2 at 3.26 and 2 at 3.27 Å)", "Si1": "1 Au at 2.58 Å and 7 Sr at 3.18 to 3.55 Å", "Si2": "2 Au at 2.60 Å (116° apart) and 7 Sr at 3.26 to 3.38 Å"}, "lowest_mixture_of_other_formulas": [{"formula": "SrSi", "space_group": "Cmcm", "share_of_atoms": 0.667, "formation_energy_eV_per_atom": -0.547, "structure_is_from": "the Materials Project"}, {"formula": "SrAu", "space_group": "P2_1/m", "share_of_atoms": 0.333, "formation_energy_eV_per_atom": -0.822, "structure_is_from": "the Materials Project"}], "energy_above_that_mixture_meV_per_atom": 98}, "structure": {"cell": {"a": 12.526, "b": 4.419, "c": 12.852}, "sites": [["Sr", "4c", 0.0614, 0.25, 0.1224], ["Sr", "4c", 0.2002, 0.25, 0.8046], ["Sr", "4c", 0.3826, 0.25, 0.0548], ["Au", "4c", 0.1303, 0.25, 0.3674], ["Si", "4c", 0.2993, 0.25, 0.4828], ["Si", "4c", 0.4645, 0.25, 0.8138]], "relaxed_in": "r²SCAN", "before_relaxation": {"source": "a guess, made by putting other elements into a known structure and scaling its cell", "space_group": "Pnma", "cell": {"a": 12.657, "b": 4.273, "c": 13.082}, "sites": [["Sr", "4c", 0.059, 0.25, 0.1261], ["Sr", "4c", 0.206, 0.25, 0.8011], ["Sr", "4c", 0.3839, 0.25, 0.0546], ["Au", "4c", 0.1311, 0.25, 0.3721], ["Si", "4c", 0.3003, 0.25, 0.4835], ["Si", "4c", 0.4657, 0.25, 0.8163]]}}, "notes_on_the_results": {"notes": ["No lower state came from starting with parallel or opposed spins."]}, "run_times": {"relaxation_and_ground_state": ["The learned potential PET-MAD, first guess at the structure, which DFT may not use (24 atoms): 11 s on 4 vCPUs (AMD EPYC).", "Our DFT code, r²SCAN single point, 2 runs (24 atoms): 34 s (48 k-points, light settings) and 71 s (12 k-points, spin-polarised) on 4 vCPUs (Intel Xeon).", "Our DFT code, r²SCAN single point, 9 runs: from 16 s (24 atoms, 48 k-points, spin-polarised, light settings) to 76 s (48 atoms, 24 k-points, spin-polarised, light settings) on 16 vCPUs, summing to 5.0 min.", "Our DFT code, r²SCAN relaxation (24 atoms, 48 k-points, 5 steps): 40 s on 16 vCPUs (Intel Xeon).", "Our DFT code, r²SCAN single point with band energies (24 atoms, 84 k-points, bands at 92 k-points): 25 s on 16 vCPUs (AMD EPYC).", "Our DFT code, r²SCAN single point with density of states (24 atoms, 32 k-points, 256-point k-mesh for the density of states): 40 s on 16 vCPUs (Intel Xeon).", "Our DFT code, r²SCAN+SOC single point with density of states (24 atoms, 32 k-points, 256-point k-mesh for the density of states): 62 s on 16 vCPUs (Intel Xeon).", "Together these used 2.2 vCPU-hours."]}}